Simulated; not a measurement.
{"material": "amorphous SiO₂/largely crystalline HfO₂ with an oxide layer of 50% Dy and 50% W", "family": "dipole layers between amorphous silica and largely crystalline hafnia", "design": {"dopant": "Dy", "codopant": "W", "share": 50}, "added_cations_1e14_per_cm2": {"Dy": 3.63, "W": 3.63}, "method": "Learned potentials made this structure. NEP89 quenched the two films, and PET-MAD relaxed them, and then, with every mass set to 25 u, melted the middle of the stack at 5000 K, held it at 3200 K for 4.5 ps, cooled it to 1400 K in 9 ps and then to 100 K, and relaxed it. r²SCAN in our DFT code at 500 eV (PAW, Γ point, dipole correction) then relaxed it for up to 12 steps, towards 0.12 eV/Å. Atoms tagged 0 stayed where the potentials put them, and those tagged 2 moved as one body. The undoped stacks' and crystalline oxides' values were calculated beforehand in our DFT code, with the same PAW files. A threshold shift is the vacuum step of a blank, which is the same stack with a layer of HfO₂, less this stack's. The learned potential is poor for open 4f shells, so it melted Y in place of Dy, and only the DFT relaxation tells the two apart. There Dy is trivalent, with its 4f electrons held in the core, so their levels are left out of the gap.", "check_against_measurements": "This method missed its check: for six elements, differences between mean shifts were 0.32 V off, where 0.25 was allowed and predicting no change gives 0.44. That supports a large change's direction, and not its size. The other quantities are unchecked. Measured with Dy alone, in other stacks: about −0.25 V from a 1 nm cap, of which an unknown share reached the interface (Van Elshocht et al., Journal of Vacuum Science and Technology B 27, 209, 2009). No measured shift was compared for W.", "limits": "There is no silicon channel, gate metal or fixed charge, and the layer was put at the interface by hand. The potentials have no explicit long-range electrostatics. PET-MAD's energies favour large dipoles more than r²SCAN's do, so it probably exaggerates differences between layers. The slab's free faces can set its gap. The melt's height is fixed by an assumed volume for each oxide, which the added thickness mostly repeats.", "note": "This is one small glass. Its step scatters from glass to glass by 0.6 to 1.2 V, depending on the layer, so only the mean of many is a prediction. A state's shares are as our DFT code divides it among the atoms, and another division would give other shares.", "caution": "Some of these results are doubtful; see the notes after them.", "zero_of_the_shifts": "The blank only adds HfO₂ to HfO₂, which should shift nothing, yet its vacuum step lies 0.26 ± 0.05 V from that of the stack with no layer, for an unknown cause. So the zero of these shifts is unsure by about that much, and those from the blank were mostly more negative than the measured ones.", "threshold_shift_of_all_cells_V": {"mean": -0.297, "standard_error": 0.073, "cells": 128, "mean_from_the_stack_with_no_layer": -0.032}, "r2SCAN": {"vacuum_step_hafnia_less_silica_eV": -1.43, "slab_gap_eV": 3.616, "highest_filled_state_shares": {"O": 0.95, "Si": 0.0, "Hf": 0.03, "W": 0.0, "Dy": 0.01}, "lowest_empty_state_shares": {"O": 0.4, "Si": 0.02, "Hf": 0.03, "W": 0.55, "Dy": 0.0}, "threshold_shift_V": 0.14, "largest_force_left_eV_per_angstrom": 0.113, "dopants": {"Dy": {"effective_coordination_number": 5.26, "oxygen_bond_angstrom": 2.26, "share_of_its_oxygens_on_Si": 0.24, "share_of_its_oxygens_on_Hf": 0.52}, "W": {"effective_coordination_number": 4.15, "oxygen_bond_angstrom": 1.81, "share_of_its_oxygens_on_Si": 0.18, "share_of_its_oxygens_on_Hf": 0.41}}, "Si_O_Si_bridges": 43, "oxygens_on_one_Si": 10, "O_O_bonds": 0}, "structure_from_the_learned_potentials": {"cell_angstrom": [10.5, 10.5, 30.0], "elements": "O O O Si O Si Si Si Si O O O Si O O Si O O Si O Si O O Si O Si O Si O Si O O O O O Si O O Si O Si O O O O O O Si O O O O O O O Si O Si Si Si Si O Si O O O O O Si O O O O Hf O Hf Hf O O O O O O O O O Hf Hf O O O Hf O Hf O O O O Hf O Hf O O O Hf O Hf Hf O O O O Hf Hf Hf O Hf Hf O Hf O O O Hf Hf Hf O O O Hf O Hf O O O O O O O O Hf O O O O O W O W O O Dy O O O Dy O W O O O O O Dy W O O O O Dy", "tags": "10100111100101111100001100001000111111010101001000010001111010110101010022122122122221112121112222212211211121221221111211112212122111212111122211111111111111111111111111", "positions_angstrom": [[6.571, 2.747, 15.529], [8.64, 5.703, 7.632], [4.362, 7.989, 9.842], [5.654, 4.928, 6.822], [6.681, 10.021, 8.931], [5.371, 0.382, 8.714], [9.997, 4.861, 11.841], [4.438, 6.575, 10.631], [1.744, 4.965, 9.447], [6.353, 4.644, 8.268], [8.553, 8.902, 7.513], [8.391, 1.159, 14.008], [1.719, 0.686, 8.613], [9.072, 3.552, 12.189], [6.764, 2.09, 11.506], [10.122, 0.603, 10.512], [4.829, 0.921, 10.146], [0.987, 1.323, 9.895], [2.967, 1.622, 6.044], [2.766, 3.223, 5.732], [8.082, 9.222, 9.011], [2.188, 3.916, 8.101], [7.782, 7.828, 9.841], [1.521, 4.464, 14.197], [8.873, 7.211, 5.484], [7.969, 4.474, 8.478], [9.904, 9.843, 5.472], [2.728, 4.519, 6.686], [0.34, 5.095, 13.226], [0.227, 0.651, 6.014], [0.451, 7.987, 6.854], [4.494, 1.259, 5.55], [4.806, 0.744, 16.557], [9.384, 9.872, 9.721], [8.036, 4.119, 10.03], [3.452, 8.796, 8.764], [2.282, 9.791, 9.258], [6.98, 7.669, 12.413], [8.563, 2.838, 6.091], [7.543, 0.4, 16.289], [8.208, 5.837, 6.061], [9.009, 1.744, 10.316], [2.876, 1.287, 7.638], [10.456, 0.12, 11.989], [8.455, 3.114, 7.704], [5.592, 3.574, 5.956], [2.814, 5.543, 13.971], [9.53, 8.482, 6.3], [0.432, 0.506, 7.629], [6.58, 5.996, 6.014], [1.726, 0.815, 5.351], [3.189, 5.571, 10.171], [4.114, 5.325, 6.948], [0.811, 6.047, 8.64], [7.326, 1.817, 5.675], [7.477, 6.841, 11.083], [5.781, 9.91, 11.989], [5.488, 1.032, 11.655], [5.58, 8.452, 12.628], [1.43, 6.865, 7.388], [8.137, 2.828, 11.06], [1.761, 5.754, 6.237], [7.848, 1.781, 15.367], [0.678, 4.583, 10.66], [8.563, 4.352, 5.405], [4.93, 8.466, 14.112], [5.712, 1.647, 7.789], [4.455, 9.761, 7.956], [5.797, 2.002, 6.218], [8.888, 6.075, 11.51], [2.737, 7.598, 8.018], [9.898, 2.016, 5.71], [8.185, 3.21, 22.835], [9.659, 10.209, 24.22], [8.831, 8.866, 17.66], [9.661, 3.209, 24.22], [1.822, 8.459, 23.117], [4.011, 3.454, 16.24], [0.455, 4.957, 24.587], [2.935, 6.709, 22.832], [6.154, 5.707, 16.391], [5.656, 6.711, 22.638], [8.514, 1.46, 24.648], [3.263, 4.959, 24.646], [8.184, 6.712, 22.836], [2.067, 1.825, 17.006], [4.485, 3.094, 20.567], [7.849, 3.343, 19.987], [0.454, 8.46, 24.59], [3.549, 7.232, 16.03], [5.655, 10.209, 22.639], [10.458, 9.61, 20.562], [7.043, 1.67, 21.074], [5.094, 6.904, 17.534], [0.408, 3.208, 22.632], [5.703, 1.459, 24.595], [2.937, 3.209, 22.832], [8.514, 8.461, 24.649], [4.409, 3.208, 24.222], [5.355, 9.593, 18.947], [7.072, 1.46, 23.124], [3.262, 1.46, 24.645], [0.683, 10.468, 18.948], [6.8, 8.283, 21.052], [7.074, 4.96, 23.122], [4.284, 5.093, 18.032], [5.358, 6.515, 20.607], [6.546, 10.304, 20.436], [0.406, 10.208, 22.633], [2.962, 9.959, 18.086], [0.406, 6.71, 22.633], [8.515, 4.962, 24.647], [1.893, 6.704, 19.943], [7.07, 8.46, 23.125], [1.824, 4.957, 23.117], [9.466, 4.636, 20.261], [9.744, 4.2, 16.959], [2.546, 4.058, 17.582], [9.51, 6.248, 16.836], [4.406, 10.209, 24.223], [4.24, 4.979, 21.03], [7.019, 5.071, 20.999], [1.555, 5.02, 20.989], [5.842, 3.93, 17.095], [1.823, 1.46, 23.116], [9.66, 6.71, 24.22], [3.859, 7.29, 19.516], [5.704, 4.958, 24.592], [10.477, 0.162, 16.304], [4.407, 6.708, 24.222], [5.658, 3.208, 22.638], [2.82, 0.022, 20.022], [1.742, 5.824, 18.272], [1.078, 8.417, 16.879], [3.262, 8.459, 24.644], [2.027, 8.827, 20.89], [0.454, 1.46, 24.588], [1.585, 1.354, 20.981], [6.538, 6.69, 18.958], [7.016, 0.81, 18.632], [0.627, 3.269, 20.309], [2.934, 10.209, 22.832], [8.183, 10.21, 22.836], [5.702, 8.459, 24.597], [9.516, 8.437, 14.857], [2.028, 2.992, 13.897], [9.885, 7.998, 16.54], [2.45, 10.46, 15.188], [6.025, 10.264, 17.309], [4.436, 0.981, 20.584], [4.332, 7.268, 12.183], [10.115, 10.438, 14.004], [1.059, 4.518, 15.792], [9.468, 2.105, 19.852], [2.781, 3.106, 19.421], [3.708, 1.895, 14.715], [10.454, 7.665, 19.979], [3.394, 7.286, 14.27], [4.566, 1.555, 12.822], [9.138, 2.481, 16.15], [8.609, 9.918, 20.107], [6.012, 6.067, 10.669], [5.832, 3.262, 19.156], [8.499, 6.636, 20.155], [1.773, 0.094, 16.821], [5.969, 8.61, 16.638], [7.973, 3.956, 18.001], [1.998, 8.199, 13.943], [0.508, 3.505, 18.242], [9.163, 0.69, 18.089]]}, "structure_after_r2SCAN": {"cell_angstrom": [10.5, 10.5, 30.0], "elements": "O O O Si O Si Si Si Si O O O Si O O Si O O Si O Si O O Si O Si O Si O Si O O O O O Si O O Si O Si O O O O O O Si O O O O O O O Si O Si Si Si Si O Si O O O O O Si O O O O Hf O Hf Hf O O O O O O O O O Hf Hf O O O Hf O Hf O O O O Hf O Hf O O O Hf O Hf Hf O O O O Hf Hf Hf O Hf Hf O Hf O O O Hf Hf Hf O O O Hf O Hf O O O O O O O O Hf O O O O O W O W O O Dy O O O Dy O W O O O O O Dy W O O O O Dy", "tags": "10100111100101111100001100001000111111010101001000010001111010110101010022122122122221112121112222212211211121221221111211112212122111212111122211111111111111111111111111", "positions_angstrom": [[6.368, 3.266, 15.238], [8.64, 5.703, 7.632], [4.373, 8.008, 9.815], [5.654, 4.928, 6.822], [6.681, 10.021, 8.931], [5.37, 0.379, 8.701], [9.968, 4.963, 11.78], [4.414, 6.609, 10.629], [1.746, 4.971, 9.443], [6.353, 4.644, 8.268], [8.553, 8.902, 7.513], [8.256, 1.637, 13.769], [1.719, 0.686, 8.613], [9.102, 3.628, 12.16], [6.713, 2.21, 11.429], [10.102, 0.641, 10.498], [4.789, 0.964, 10.097], [0.978, 1.342, 9.877], [2.967, 1.622, 6.044], [2.766, 3.223, 5.732], [8.082, 9.222, 9.011], [2.188, 3.916, 8.101], [7.747, 7.832, 9.804], [1.429, 4.776, 14.134], [8.873, 7.211, 5.484], [7.969, 4.474, 8.478], [9.904, 9.843, 5.472], [2.728, 4.519, 6.686], [0.27, 5.361, 13.14], [0.227, 0.651, 6.014], [0.451, 7.987, 6.854], [4.494, 1.259, 5.55], [4.736, 0.886, 16.157], [9.366, 9.892, 9.735], [8.059, 4.168, 10.028], [3.454, 8.805, 8.744], [2.288, 9.797, 9.258], [6.932, 7.76, 12.37], [8.563, 2.838, 6.091], [7.531, 1.129, 16.119], [8.208, 5.837, 6.061], [8.987, 1.782, 10.313], [2.876, 1.287, 7.638], [10.441, 0.236, 11.991], [8.455, 3.114, 7.704], [5.592, 3.574, 5.956], [2.738, 5.823, 13.923], [9.53, 8.482, 6.3], [0.432, 0.506, 7.629], [6.58, 5.996, 6.014], [1.726, 0.815, 5.351], [3.172, 5.6, 10.177], [4.114, 5.325, 6.948], [0.811, 6.047, 8.64], [7.326, 1.817, 5.675], [7.426, 6.889, 11.068], [5.816, 10.042, 11.915], [5.454, 1.146, 11.594], [5.561, 8.592, 12.546], [1.43, 6.865, 7.388], [8.138, 2.884, 11.061], [1.761, 5.754, 6.237], [7.738, 2.43, 15.054], [0.666, 4.61, 10.646], [8.563, 4.352, 5.405], [4.839, 8.736, 13.982], [5.712, 1.647, 7.789], [4.455, 9.765, 7.93], [5.797, 2.002, 6.218], [8.832, 6.138, 11.474], [2.737, 7.598, 8.018], [9.898, 2.016, 5.71], [7.827, 3.837, 22.656], [9.301, 10.836, 24.041], [8.514, 9.574, 17.509], [9.302, 3.836, 24.041], [1.463, 9.086, 22.938], [3.894, 3.804, 16.124], [0.096, 5.584, 24.409], [2.576, 7.336, 22.653], [6.115, 6.159, 16.168], [5.297, 7.338, 22.459], [8.155, 2.088, 24.47], [2.904, 5.586, 24.467], [7.825, 7.339, 22.657], [2.015, 2.33, 16.946], [4.323, 3.604, 20.399], [7.59, 3.966, 19.849], [0.096, 9.087, 24.412], [3.402, 7.734, 15.89], [5.296, 10.836, 22.46], [10.092, 10.199, 20.399], [6.601, 2.31, 20.855], [5.088, 7.433, 17.213], [0.05, 3.836, 22.453], [5.345, 2.086, 24.416], [2.579, 3.836, 22.653], [8.156, 9.088, 24.47], [4.05, 3.835, 24.043], [5.363, 9.84, 18.483], [6.714, 2.088, 22.945], [2.903, 2.087, 24.466], [0.411, 11.103, 18.862], [6.455, 8.901, 20.856], [6.715, 5.587, 22.943], [4.086, 5.714, 17.689], [4.999, 7.105, 20.407], [6.172, 10.887, 20.13], [0.047, 10.835, 22.454], [2.716, 10.481, 18.04], [0.048, 7.337, 22.454], [8.157, 5.589, 24.469], [1.512, 7.284, 19.711], [6.712, 9.088, 22.946], [1.466, 5.585, 22.938], [9.198, 5.303, 19.923], [9.587, 4.796, 16.809], [2.4, 4.536, 17.417], [9.275, 6.857, 16.689], [4.047, 10.836, 24.044], [4.03, 5.485, 20.804], [6.756, 5.646, 20.86], [1.27, 5.64, 20.83], [5.679, 4.389, 16.874], [1.464, 2.087, 22.937], [9.301, 7.337, 24.041], [3.454, 7.867, 19.462], [5.345, 5.586, 24.414], [10.266, 0.932, 16.324], [4.048, 7.335, 24.044], [5.3, 3.836, 22.459], [2.45, 0.596, 19.924], [1.381, 6.205, 18.144], [0.774, 9.044, 16.89], [2.903, 9.086, 24.465], [1.634, 9.41, 20.763], [0.096, 2.087, 24.409], [1.348, 2.042, 20.832], [6.29, 7.167, 18.813], [6.707, 1.349, 18.379], [0.382, 3.898, 20.107], [2.575, 10.837, 22.654], [7.824, 10.837, 22.657], [5.344, 9.086, 24.418], [9.394, 9.175, 14.788], [1.864, 3.272, 13.862], [9.596, 8.638, 16.459], [2.076, 10.948, 15.07], [6.091, 10.628, 16.942], [4.216, 1.395, 20.208], [4.304, 7.376, 12.152], [10.142, 11.164, 13.977], [0.97, 4.953, 15.711], [9.191, 2.718, 19.938], [2.604, 3.696, 19.272], [3.616, 2.201, 14.591], [10.095, 8.281, 19.74], [3.282, 7.6, 14.125], [4.499, 1.685, 12.733], [9.007, 3.351, 15.593], [8.279, 10.588, 19.941], [5.977, 6.089, 10.685], [5.602, 3.906, 18.95], [8.162, 7.261, 20.091], [1.538, 0.644, 16.771], [6.186, 8.983, 16.222], [7.85, 4.145, 17.795], [1.921, 8.513, 13.704], [0.217, 3.793, 18.051], [8.916, 1.508, 18.03]]}, "notes_on_the_results": {"known_limit": "Where our DFT code holds a lanthanide's 4f shell in the core, it uses pslibrary's PAW files with an added f projector. That projector was set by agreement with VASP, so a repeat in VASP isn't wholly independent. "}, "run_times": ["melt and quench of 2 cells with the learned potential PET-MAD, 64 runs (170 atoms): 2,054 to 5,430 s each on 4 vCPUs (AMD EPYC, Intel Xeon).", "r²SCAN relaxation in our DFT code, 128 runs (170 atoms): 115 to 960 s each on 16 vCPUs (AMD EPYC, Intel Xeon).", "HSE06 single point in our DFT code, 4 runs (170 atoms): 704 to 1,156 s each on 16 vCPUs (AMD EPYC, Intel Xeon)."]}